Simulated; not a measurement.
{"formula": "Cr2Pd4Cu3", "space_group": "C2/m", "property": "Bader charges", "method": {"name": "r²SCAN, with Bader's analysis of the density", "program": "our DFT code", "known_error": "In our tests on over 100 crystals, our DFT code's and VASP's mean charges of an element differed by 0.01 e in the median, and by about 0.3 e at most, in perchlorates, where our DFT code's match a calculation with all the electrons."}, "notes": ["A Bader charge is not an oxidation state: in a salt it's usually smaller, and in an alloy it also counts how the atoms share the space.", "Our own script averages the atoms' charges, and gives any maximum of the density on a bond between two like atoms of a non-metal or metalloid to those atoms.", "Electrons between the atoms, as in an electride, count as an atom's unless the density has a maximum there.", "The remaining notes are on the crystal's structure and ground state.", "r²SCAN puts the magnetic metals Cr, Fe and Co too low in energy beside many of their compounds, so one that has been made can seem unstable, most of all where that element is among its competing phases.", "r²SCAN can give a metal moments that are too large, or that the real one lacks, and can choose the wrong order."], "values": {"mean_charges_e": {"Cr": 0.94, "Pd": -0.5, "Cu": 0.04}, "mean_basin_volumes_Å3": {"Cr": 10.7, "Pd": 16.5, "Cu": 12.0}}, "structure": {"cell": {"a": 8.313, "b": 3.866, "c": 8.024, "beta": 106.33}, "sites": [["Cr", "4i", 0.3264, 0, 0.7745], ["Pd", "4i", 0.0122, 0, 0.3363], ["Pd", "4i", 0.3365, 0, 0.1127], ["Cu", "2a", 0, 0, 0], ["Cu", "4i", 0.3386, 0, 0.4486]], "relaxed_in": "r²SCAN", "starting_structure": "a calculated one from the Alexandria database"}, "ground_state": {"method": "r²SCAN", "program": "our DFT code", "energy_above_hull_meV_per_atom": 20, "magnetic_order": "antiferromagnetic"}, "run_times": {"this_property": ["Our DFT code, r²SCAN single point with Bader charges (36 atoms, 200 k-points, spin-polarised): 3.0 min on 16 vCPUs (AMD EPYC)."]}}